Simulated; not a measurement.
{"formula": "SrMgCuSi2", "space_group": "I-4m2", "property": "optical response and colour of a metal", "method": {"name": "r²SCAN", "program": "dft", "known_error": "In our tests on 21 metals, its reflectance near 633 nm missed the measured one by 4 percentage points in the median, but by 19 to 28 in copper, TiN and AuAl₂, and in an earlier test by 38 in VN."}, "notes": ["The spectrum is that of independent particles, without local fields or spin–orbit coupling. The free electrons' damping isn't calculated, but taken as 0.1 eV. The transitions between bands are smeared by 0.1 eV, and their lifetimes, which would smooth peaks and dips, are left out.", "A reflectance is a flat surface's at normal incidence, and the colour is that of its mirror reflection in daylight. They and ε are means over polarisations. The film is free-standing and has that mean ε, and the sunlight is AM1.5G. The sphere is far smaller than the wavelength, and a value for a range is a mean over photon energy.", "r²SCAN puts the filled d bands of Cu too high, so any transitions from them begin too low, in a true metal by some tenths of an eV.", "The lowest plasmon is taken as the first energy at which ε₁ rises through zero with an ε₂ under 2, or under 5 if that zero is sharp. The strongest peak of energy loss can lie far higher. Over 8 eV ε₁ often grazes zero, so the plasmon can be many eV wide, and another zero could have counted. Its energy hasn't been tested against measurement."], "values": {"unscreened_plasma_energy_of_free_electrons_eV": 4.31, "least_unscreened_plasma_energy_over_polarisations_eV": 3.97, "polarisation_of_plasmon_and_onset": "across c", "lowest_plasmon_eV": 13.94, "interband_onset_eV": null, "reflectance_percent": {"450 nm": 44, "550 nm": 41, "633 nm": 43, "650 nm": 43}, "permittivity_at_633_nm": {"ε1": 4.5, "ε2": 15}, "interband_ε2": {"0.5 eV": 6.1, "0.75 eV": 8.8, "1 eV": 7.3, "1.25 eV": 9.0, "1.5 eV": 14, "2 eV": 14, "3 eV": 12, "5 eV": 7.9}, "colour_CIELAB": {"L*": 71, "a*": 1, "b*": -2, "C*": 3}, "sunlight_absorbed_by_an_opaque_piece_percent": 53, "daylight_through_a_10_nm_film_percent": 33, "width_of_hyperbolic_range_eV": 0.1, "absorption_of_a_small_sphere_in_water_um2_per_um3": {"400 to 700 nm": 14, "700 to 1350 nm": 9.1}, "mean_interband_ε2_from_800_to_2500_nm": 8.8}, "structure": {"cell": {"a": 4.281, "c": 10.723}, "sites": [["Sr", "2a", 0, 0, 0], ["Mg", "2c", 0, 0.5, 0.25], ["Cu", "2d", 0, 0.5, 0.75], ["Si", "4e", 0, 0, 0.3886]], "relaxed_in": "r²SCAN", "starting_structure": "a calculated one from the Open Quantum Materials Database"}, "ground_state": {"method": "r²SCAN", "program": "dft", "energy_above_hull_meV_per_atom": 68, "magnetic_order": "none"}, "notes_on_the_results": {"notes": ["The free electrons' plasma energy is 4.31 eV (4.5 across c and 4.0 along c). The plasmon is given for light polarised across c, where the crystal conducts best. That polarisation's ε₁ first rises through zero at 1.30 eV, but with an ε₂ of 6.2 that is too damped to count as a plasmon. The lowest zero that is sharp, or has little loss, is the plasmon at 13.94 eV.", "Up to 8 eV, the mean ε₂ of the transitions between bands has local peaks of 16 at 1.7 eV, 14 at 2.6 eV and 14 at 3.8 eV. For light polarised across c, the ε₂ of the transitions between bands is already over 1 at 0.3 eV, the lowest energy that is looked at, so no onset is given. A clear window, in which it stays under 1 just above the plasmon, is looked for only where the plasmon lies under 5 eV.", "At 633 nm, by axis, ε is 7.6 + 9.5i across c and −1.7 + 25i along c. Depending on the polarisation, it reflects 35% across c and 59% along c, a contrast of 23 points by the unrounded values.", "Between 0.5 and 5 eV, a small sphere of it in water absorbs with its most prominent peak at 1.22 eV, where its cross-section for each volume is 13 μm² per μm³ and ε is −1.9 + 6.6i for the polarisation that absorbs most. By 5 eV that cross-section has risen further, to 66. The sphere's plasmon needs ε₁ near −3.5 and a small ε₂.", "From 0.90 eV to 1.00 eV the crystal is hyperbolic: ε₁ is negative for one polarisation and positive for another, and in both larger in size than ε₂. The loss matters least at 0.92 eV, where ε is −13 + 11i across c and 9.8 + 8.2i along c. Its lower end is set by the positive ε₁, and just beyond it ε is 7.9 + 8.0i along c. Its upper end is set by the negative ε₁, and just beyond it ε is −8.7 + 8.8i across c."]}, "run_times": {"this_property": ["r²SCAN single point with independent-particle optics (5 atoms, 576 k-points, 58 bands, k·p interpolation between the k-points): 36 s on 4 vCPUs (AMD EPYC)."]}}